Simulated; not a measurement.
{"formula": "MgGeF4", "space_group": "C2", "property": "lattice thermal conductivity", "of": {"temperature_K": 300}, "method": {"name": "the phonons' Boltzmann equation with three-phonon, four-phonon and isotope scattering, and wave-like tunnelling between branches, on forces from r²SCAN+rVV10", "program": "The DFT code, phono3py 4.13 and FourPhonon 1.3, with our own scripts for the force constants", "known_error": "In our test of r²SCAN+rVV10 near 300 K on 14 crystals of layers or chains, and none of molecules, it was typically a factor of 1.4 from the measured value, and mostly too high."}, "notes": ["The crystal is taken as perfectly ordered, and any mixing of its elements on one kind of site, as in a solid solution, would usually lower the conductivity, and greatly if their masses differ widely.", "The conductivity is a mean over directions, for the perfect lattice as it is at 0 K, whether or not that survives to this temperature.", "The force constants were fitted to the forces in 142 randomly displaced supercells, with Born charges found by perturbation theory with r²SCAN.", "The strongest bonds set the cubic forces' share, which says little of a loosely held atom.", "The carriers' medians are weighted by the heat that each mode carries, and that of the free path needn't be the product of the other two. These medians follow whichever modes still carry the heat, so more scattering can raise them.", "Branches are counted from the lowest at each wavevector.", "The phonons' mesh has 594 wavevectors, and a listed mode's share of the heat is that of all its equivalent wavevectors together. The modes nearest Γ also stand for the longer waves that the mesh misses, so their shares, and those of the lowest frequencies, depend on the mesh. The four-phonon rates are sampled at random, so the lifetime and share of a mode that is scattered mostly that way can be far off.", "Tunnelling between branches is in the conductivity, and is left out of the shares of the heat and of the medians.", "An element's sites are numbered in the order in which the structure lists them.", "Wavevectors q are in the reciprocal axes of the conventional cell.", "The remaining notes are on the crystal's structure and ground state.", "The gap of a halide in r²SCAN+rVV10 is typically 25 to 35% too narrow, by our tests."], "caution": "Some of these results are doubtful; see the notes after them.", "structure": {"cell": {"a": 13.432, "b": 5.554, "c": 4.689, "beta": 110.22}, "sites": [["Mg", "2a", 0, 0, 0], ["Mg", "2b", 0, 0.4521, 0.5], ["Ge", "4c", 0.1938, 0.8059, 0.6624], ["F", "4c", 0.0592, 0.7438, 0.3224], ["F", "4c", 0.063, 0.2302, 0.3086], ["F", "4c", 0.1321, 0.9841, 0.8923], ["F", "4c", 0.1454, 0.5323, 0.8095]], "relaxed_in": "r²SCAN+rVV10", "starting_structure": "a calculated one from the Alexandria database"}, "values": {"conductivity_W_per_m_K": 1.7, "conductivity_by_axis_W_per_m_K": {"a": null, "b": null, "c": null}, "principal_conductivities_W_per_m_K": [null, null, 2.0], "isotopically_pure_conductivity_W_per_m_K": 1.7, "conductivity_in_100_nm_grains_W_per_m_K": 1.5, "frequency_below_which_heat_is_carried_in_100_nm_grains_cm-1": {"50%": 45, "90%": 221}, "percent_of_heat_by_the_lowest_three_branches_in_100_nm_grains": 71, "lattice_thermal_diffusivity_mm2_per_s": 0.67, "isochoric_heat_capacity_MJ_per_m3_K": 2.54, "heat_carriers": {"median_free_path_nm": 13, "median_speed_km_per_s": 2.0, "median_lifetime_ps": 6.5, "percent_of_heat_capacity_that_carries_half_the_heat": 0.85}, "frequency_below_which_heat_is_carried_cm-1": {"50%": 40, "90%": 171}, "percent_of_heat_by_frequency_cm-1": {"0 to 50": 64, "50 to 100": 21, "100 to 150": 3, "150 to 200": 3, "200 to 250": 2, "250 to 300": 1, "300 to 350": 0, "350 to 400": 1, "over 400": 4}, "percent_of_heat_by_branch": {"1": 25, "2": 28, "3": 23, "4": 6, "5": 3, "6": 1, "7 to 36": 15}, "modes_that_carry_the_most_heat": [{"branch": 3, "at": "q = (0, 1/9, 0)", "equivalent_wavevectors": 2, "frequency_cm-1": 29, "speed_km_per_s": 4.0, "lifetime_ps": 17, "percent_of_heat": 2.7}, {"branch": 3, "at": "q = (0, 0, 1/11)", "equivalent_wavevectors": 2, "frequency_cm-1": 26, "speed_km_per_s": 3.7, "lifetime_ps": 16, "percent_of_heat": 2.2}, {"branch": 3, "at": "q = (1/3, 0, −1/11)", "equivalent_wavevectors": 2, "frequency_cm-1": 31, "speed_km_per_s": 3.1, "lifetime_ps": 17, "percent_of_heat": 2.2}, {"branch": 2, "at": "q = (0, 1/9, 1/11)", "equivalent_wavevectors": 4, "frequency_cm-1": 21, "speed_km_per_s": 2.2, "lifetime_ps": 23, "percent_of_heat": 2.1}, {"branch": 3, "at": "q = (0, 1/9, 1/11)", "equivalent_wavevectors": 4, "frequency_cm-1": 41, "speed_km_per_s": 3.9, "lifetime_ps": 7.4, "percent_of_heat": 2.1}, {"branch": 2, "at": "q = (1/3, 1/9, −1/11)", "equivalent_wavevectors": 4, "frequency_cm-1": 27, "speed_km_per_s": 2.6, "lifetime_ps": 15, "percent_of_heat": 2.0}, {"branch": 3, "at": "q = (1/3, 1/9, −1/11)", "equivalent_wavevectors": 4, "frequency_cm-1": 41, "speed_km_per_s": 3.4, "lifetime_ps": 8.4, "percent_of_heat": 2.0}, {"branch": 2, "at": "q = (0, 1/9, 0)", "equivalent_wavevectors": 2, "frequency_cm-1": 19, "speed_km_per_s": 2.7, "lifetime_ps": 25, "percent_of_heat": 1.9}], "heat_capacity_weighted_anharmonic_linewidth_percent_of_frequency": 3.9, "cubic_forces_at_classical_thermal_displacements_percent_of_harmonic": 20, "four_phonon_percent_of_heat_carrying_phonons_scattering": 16, "tunnelling_percent_of_conductivity": 20}, "ground_state": {"method": "r²SCAN+rVV10", "program": "dft", "energy_above_hull_meV_per_atom": 92, "magnetic_order": "none"}, "notes_on_the_results": {"notes": ["The direction of the lowest principal value lies 7° from the normal to b and c.", "The lowest value by direction isn't settled, since much of it is tunnelling between modes, which this method overestimates across weakly bound layers or chains. So only the highest counts as a value.", "The conductivity would be 17% higher without four-phonon scattering, and 1% lower in the relaxation-time approximation.", "Our own correction for the longest sound waves, which phono3py's mesh samples poorly, gives 12% of the conductivity.", "The grains' walls are taken to scatter every phonon. The conductivity in grains includes 0.34 W/(m K) of tunnelling, which was calculated again with the walls' scattering added to the modes' widths.", "Tunnelling isn't calculated again for the mean values without four-phonon scattering and with one isotope of each element, but is held at 0.34 W/(m K).", "By the fitted force constants, the lowest optical mode at Γ is 61 cm⁻¹, with 51% of its kinetic energy on F (34% on F2) and 46% on Ge; and the lowest mode of the waves that double the cell, at the zone-boundary point q = (1, 0, 0), is 26 cm⁻¹, moving the atoms mostly along b, with 53% of its kinetic energy on F (14% on F2 and 13% on F1), 32% on Ge and 16% on Mg. Under 40 cm⁻¹ the fit can be off by tens of cm⁻¹, and can hide a weak instability. A mode can be low because its atoms are heavy, so these shares needn't show which atom is held most loosely.", "A separate calculation of its harmonic spectrum, by frozen waves, found no imaginary mode at its own wavevectors.", "The remaining notes are on the crystal's structure and ground state.", "The crystal's relaxation began in space group P1 with 12 atoms in the primitive cell, and ended within 0.03 Å of the higher symmetry of space group C2."]}, "run_times": {"this_property": ["Drawing of randomly displaced supercells: 2 s on 4 vCPUs (AMD EPYC).", "r²SCAN+rVV10 single point, 28 runs: from 11 s (36 atoms, 6 k-points) to 15 s (36 atoms, 9 k-points) on 4 vCPUs, summing to 6.3 min.", "r²SCAN+rVV10 single point, 118 runs: from 5 s (48 atoms, 6 k-points) to 16 s (60 atoms, 2×2×2 k-mesh) on 16 vCPUs (AMD EPYC), summing to 16 min.", "r²SCAN DFPT permittivity and Born charges with their ground state (12 atoms, 72 k-points, further k-points of its own for the field's response): 13 s on 16 vCPUs (AMD EPYC).", "phono3py and FourPhonon, phonon Boltzmann transport with three-phonon scattering and randomly sampled four-phonon processes, after a fit of force constants to given forces (12 atoms, 594 three-phonon q-points): 6.5 min on 16 vCPUs (AMD EPYC).", "Together these used 6.5 vCPU-hours."]}}